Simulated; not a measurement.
{"formula": "ZnSiO3", "space_group": "Ibam", "property": "surface energy and band edges", "of": {"face": "(1 0 1)", "termination": "O, with 2 O at 0.16 Å beneath it as cut"}, "method": {"name": "r²SCAN on a slab", "program": "dft"}, "notes": ["The cut breaks 7.7 Zn–O (1.95 Å) and 3.8 Si–O (1.63 Å) bonds per nm², for the two new faces together.", "The slab is bare and stoichiometric. A learned potential (PET-OMat) chose its cut and starting positions, from which r²SCAN relaxed it, with its middle held.", "The remaining notes are on the crystal's structure and ground state.", "The gap in r²SCAN is typically 20 to 30% too narrow, by our tests."], "caution": "Some of these results are doubtful; see the notes after them.", "values": {"surface_energy_J_per_m2": null, "ionisation_energy_eV": null, "electron_affinity_eV": null}, "structure": {"cell": {"a": 9.385, "b": 9.625, "c": 5.469}, "sites": [["Zn", "8g", 0, 0.1886, 0.25], ["Si", "8j", 0.2084, 0.4179, 0], ["O", "8f", 0.3347, 0, 0.25], ["O", "8j", 0.12, 0.8963, 0], ["O", "8j", 0.1189, 0.274, 0]], "relaxed_in": "r²SCAN", "starting_structure": "a calculated one from the Alexandria database", "slab": {"atoms": 60, "thickness_A": 14.2, "surface_cell": {"a": 7.26, "b": 7.26, "gamma": 83.1}}}, "ground_state": {"method": "r²SCAN", "program": "dft", "energy_above_hull_meV_per_atom": 39, "magnetic_order": "none"}, "notes_on_the_results": {"notes": ["More than 3.5 Å below the face, neighbouring atoms move 0.9 Å against each other as the slab relaxes, so it may no longer be a piece of this crystal. So its figures are unreliable, and none is given as a value.", "The remaining notes are on the crystal's structure and ground state.", "The crystal's relaxation moved far from the starting structure.", "Another structure of this formula, a measured one (COD 2106565) in space group C2/c, lies 11 meV per atom below the crystal."], "on_the_method": {"known_error": "None applies, since it gives no value."}}, "run_times": {"this_property": ["The learned potential PET-OMat, first guess at the structure, which DFT may not use (20 atoms): 10 s on 4 vCPUs (Intel Xeon).", "The learned potential PET-OMat, screening and relaxations of candidate slabs, 3 runs (at most 128 atoms): from 4.8 min (1 face) to 18 min (12 faces) on 16 vCPUs (AMD EPYC), summing to 29 min.", "r²SCAN relaxation in a fixed cell, 9 runs (cell with vacuum): from 20 s (60 atoms, 6 k-points, 9 steps) to 3.7 min (200 atoms, 4 k-points, 12 steps) on 16 vCPUs, summing to 11 min.", "r²SCAN single point, 9 runs (cell with vacuum): from 11 s (60 atoms, 9 k-points) to 1.8 min (200 atoms, 6 k-points) on 16 vCPUs (AMD EPYC), summing to 5.0 min.", "r²SCAN single point, 6 runs: from 10 s (20 atoms, 54 k-points) to 29 s (60 atoms, 6 k-points, cell with vacuum) on 4 vCPUs (AMD EPYC), summing to 1.8 min.", "r²SCAN single point with band energies, 4 runs (cell with vacuum): from 48 s (100 atoms, 12 k-points, bands at 18 k-points) to 3.0 min (200 atoms, 6 k-points, bands at 12 k-points) on 16 vCPUs, summing to 7.7 min.", "r²SCAN single point with band energies, 2 runs (20 atoms, bands at 1 k-point): 7 s (24 k-points) and 7 s (45 k-points) on 4 vCPUs (AMD EPYC).", "HSE06 single point with band energies (20 atoms, 24 k-points, bands at 2 k-points): 14 s on 16 vCPUs (AMD EPYC).", "HSE06 single point, 2 runs (60 atoms, 6 k-points, cell with vacuum): 48 to 75 s each on 16 vCPUs (AMD EPYC).", "Together these used 15 vCPU-hours.", "These runs were for 5 cuts of its faces together."]}}